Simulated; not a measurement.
{"formula": "MnH2S2", "space_group": "C2/m", "property": "magnetocrystalline anisotropy and orbital moments", "method": {"name": "r²SCAN with spin–orbit coupling, in the projected form, by second variation", "program": "dft", "known_error": "On insulators with first-row d³ or high-spin d⁵ ions in our tests, it missed the measured anisotropy by up to 0.35 meV per magnetic atom. On eight of those in the DFT code, second variation missed by up to 0.13 meV, which was half of that crystal's measured value, and gave the wrong sign for one with a tiny anisotropy. r²SCAN has no unique form for spins that can tilt. On 60 random magnets with small cells, in the DFT code but with older PAW data and coarser k-meshes, the spin–orbit part in its multicollinear form, which we trust less, differed from the projected form's by a median of 21%, and had the other sign for 6. In the projected form, second variation came within 10% of self-consistent runs for 56 of the 58 of those that had both."}, "notes": ["These values belong to the calculated collinear order, which may well not be the real one, and another order would have others.", "The anisotropy is for 0 K, and includes the dipolar energy. We haven't tested the orbital moments against measurements.", "The remaining notes are on the crystal's structure and ground state.", "A non-collinear magnetic order, of which none was calculated, may be lower.", "Without a U, the gap in r²SCAN+rVV10 of a compound with moments on an open d shell can be several times too narrow.", "r²SCAN+rVV10 can choose the wrong magnetic order, or give one to a crystal that really has none."], "caution": "The crystal's structure or ground state is in some doubt; see the notes after the results.", "structure": {"cell": {"a": 5.735, "b": 3.338, "c": 8.382, "beta": 90.98}, "sites": [["Mn", "2a", 0, 0, 0], ["H", "4i", 0.0511, 0, 0.5281], ["S", "4i", 0.3306, 0, 0.8419]], "relaxed_in": "r²SCAN+rVV10", "starting_structure": "a calculated one from the Alexandria database"}, "values": {"anisotropy_constant_MJ_per_m3": 0.081, "anisotropy_energy_meV_per_magnetic_atom": 0.04, "easy_axis": "b", "hard_axis": "c", "direction_is_clear_of_the_known_error": false, "orbital_moments_μB": {"spins along b": {"Mn": 0.003}, "spins along [1 0 0.01]": {"Mn": 0.003}}}, "ground_state": {"method": "r²SCAN+rVV10", "program": "dft", "energy_above_hull_meV_per_atom": 79, "magnetic_order": "antiferromagnetic"}, "notes_on_the_results": {"notes": ["In the calculated order, spins are opposed in half of the Mn–Mn pairs at 3.32 Å and in none at 3.34 Å. The real crystal's pattern can be another.", "Spin–orbit coupling is added to the collinear state by second variation. In r²SCAN the spin moments within atomic spheres are Mn ±2.91; S ±0.12 and ±0.02 μB. Without spin–orbit coupling, and on a rough k-mesh, the gap is about 0.6 eV.", "The easiest direction comes out as b. Spins along [1 0 0.01] cost 0.040 meV per magnetic atom more, and along c, the hardest, 0.098. The barrier between the first two is K = 0.081 MJ/m³, to within about 0.001 from the k-points and their smearing. K is less than semilocal functionals usually miss by in an insulator, so which direction is easier isn't settled.", "In meV per magnetic atom, the energy along [1 0 0.01] less that along b is made of −0.012 from spin–orbit coupling in second variation and +0.053 from the dipolar fields between the atoms (without a sample's shape). Half the change in each element's spin–orbit energy is Mn −0.015, H +0.000, S +0.003. That splits what two elements cause together equally between them, and would add up to the first part if second order were exact.", "Orbital moments are means over a site's atoms, projected on orthogonalised (Löwdin) atomic orbitals, in second variation, and positive where parallel to the atom's spin.", "The dipolar part is summed over the spin density of the run without spin–orbit coupling. It leaves out each atom's field on itself, taking an atom to be all the points that lie nearest to it. With touching spheres as the atoms, it would be +0.052 meV per magnetic atom, in place of +0.053.", "In its projected form, r²SCAN sees the spin density only along the direction that is being tested, so a tilt of the spins away from that direction has no exchange field.", "The finest k-mesh has 384 points, with a smearing of 0.05 eV. The directions are compared by their free energies at that smearing. The PAW data and the cutoff, of 561 eV, are the defaults of the DFT code.", "The remaining notes are on the crystal's structure and ground state.", "In its magnetic order, a distortion shifts atoms by up to 0.03 Å, which is averaged out in the structure that is given."]}, "run_times": {"this_property": ["r²SCAN single point (20 atoms, 48 k-points, spin-polarised): 10 s on 4 vCPUs (Intel Xeon).", "NumPy and SciPy, dipolar sum over the spin density: 8 s on 4 vCPUs (Intel Xeon).", "r²SCAN single point with force-theorem magnetic anisotropy, continued from the converged state, 2 runs (20 atoms, 48 k-points, spin-polarised): 33 s and 1.7 min (384-point k-mesh for the non-self-consistent bands) on 4 vCPUs (Intel Xeon).", "Together these used 10 vCPU-minutes."]}}